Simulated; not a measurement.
{"material": "amorphous Ge₄₁S₅₉", "family": "selector and phase-change alloys", "design": {"base": "Ge", "second": "S", "second_percent": 59, "third": null, "third_percent": 0, "fourth": null, "fourth_percent": 0}, "nominal_atomic_percent": {"Ge": 41.0, "S": 59.0}, "method": "One cell of this glass, which learned potentials quenched from the melt and DFT then relaxed. One cell's values scatter about the glass's. The melts were cooled under a load, which was chosen to bring six trial glasses near their measured densities. So fast a quench leaves more disorder than a real glass has, and the composition may really crystallise or unmix. VASP then calculated the cells in r²SCAN+rVV10 at one k-point, without spin. A cell counts as relaxed if no force is over 0.15 eV/Å. A learned potential proposes how the ions follow a strain or a field, and directions in which it slides are pinned. That can leave one cell's modulus a fifth too high. The moduli are Voigt's averages, an upper bound. Neighbours are counted within 0.4 Å of the sum of their covalent radii but not across four-membered rings, and their means are over the atoms. The mean bond length averages each kind of bond's median. The formation energy is from the elements' crystals and molecules, whose runs had their own cutoff and k-meshes, with no correction. The electrons' responses are plain r²SCAN's. The spectrum is of independent electrons on a finer mesh, with the empty bands raised by HSE06's shift. Tauc's line is fitted where α is 100,000 to 400,000 per cm. The index is at 1550 nm, from that spectrum alone. The index leaves out the defects' absorption, below the Tauc gap or under 0.25 eV in r²SCAN. A nearly gapless cell's index can be a fifth from the others'.", "check_against_measurements": {"summary": "Against measurements on chalcogenide films and glasses, this method's mean error, and its root-mean-square error in a change, were: density 3% low and 4% (32 cases, and 1 with no value); Young's modulus 14% low and 20% (32 cases); index 7% high and 11% (18 cases); dielectric constant κ 4% high and 24% (8 cases, and 2 with no value); Tauc gap 22% low and 29% (27 cases). Over amorphous materials of all sorts, they were 1% high and 2% for 50 bond lengths, and 1% high and 13% for 53 coordination numbers. Between like materials the Tauc gap did no better than predicting no change. There were too few cases to judge dielectric constant κ. No formation energy or thermal conductivity was compared.", "properties": {"density": {"bar": "met", "least_change_taken_as_resolved": "10%"}, "Young's modulus": {"bar": "missed, with an error in a change of 20%, against a bar of 13% and 44% for predicting no change", "least_change_taken_as_resolved": "22%"}, "refractive index": {"bar": "missed, with an error in a change of 11%, against a bar of 3.5% and 22% for predicting no change", "least_change_taken_as_resolved": "13%"}, "mean bond length": {"bar": "missed, with an error in a change of 2.7% among films, against a bar of 2% and 22% for predicting no change", "least_change_taken_as_resolved": "4%"}, "mean coordination number": {"bar": "missed, with an error in a change of 13% (15% among films), against a bar of 10% and 69% for predicting no change", "least_change_taken_as_resolved": "17%"}}, "failed": {"Tauc gap, between like materials": "an error in a change of 29%, against a bar of 9% and 24% for predicting no change"}}, "atoms_in_the_cell": {"Ge": 41, "S": 59}, "density_g_per_cm3": 3.183, "youngs_modulus_gpa": 21.794, "mean_coordination": 2.8, "mean_bond_length_angstrom": 2.282, "formation_energy_ev_per_atom": -0.247, "static_dielectric_constant": 10.725, "refractive_index": 2.468, "tauc_gap_ev": 1.613, "bulk_modulus_gpa": 16.081, "shear_modulus_gpa": 8.553, "electronic_dielectric_constant": 5.94, "hse06_gap_between_levels_at_gamma_ev": 1.954, "failures": [], "structure_from_the_learned_potential": {"cubic_cell_side_angstrom": 13.619, "positions_angstrom": {"Ge": [[12.374, 3.181, 7.633], [7.926, 6.514, 7.016], [12.623, 9.521, 11.716], [12.081, 2.185, 3.162], [1.156, 11.482, 11.301], [0.794, 5.663, 10.494], [5.312, 6.387, 4.908], [8.737, 5.811, 13.302], [0.215, 1.614, 10.118], [12.788, 10.716, 2.649], [4.513, 1.025, 3.9], [9.832, 11.872, 3.925], [1.375, 2.694, 5.02], [10.747, 5.209, 2.434], [0.075, 7.689, 9.135], [2.805, 2.927, 11.378], [8.113, 13.477, 6.845], [1.429, 9.687, 8.413], [3.146, 2.66, 0.831], [7.55, 3.193, 8.134], [1.745, 5.977, 7.081], [9.198, 13.04, 10.718], [8.727, 3.166, 11.358], [5.618, 11.705, 6.005], [1.572, 8.257, 4.09], [8.54, 9.94, 6.477], [8.048, 1.971, 2.82], [3.193, 9.384, 5.511], [1.179, 13.508, 3.068], [12.15, 6.682, 13.358], [4.659, 5.061, 7.066], [6.003, 8.247, 12.94], [8.126, 13.587, 4.393], [8.493, 0.202, 0.914], [12.165, 9.689, 6.046], [13.47, 0.753, 12.556], [2.74, 4.678, 2.552], [9.282, 3.542, 5.052], [4.316, 7.555, 1.679], [8.722, 10.419, 0.702], [6.896, 11.498, 11.981]], "S": [[1.17, 0.505, 5.213], [6.407, 9.905, 7.053], [5.824, 2.041, 2.327], [3.212, 8.539, 7.573], [9.062, 9.765, 4.277], [9.197, 4.706, 7.6], [2.431, 1.632, 9.649], [9.002, 6.445, 1.791], [11.549, 8.862, 13.539], [1.2, 2.784, 13.039], [10.978, 1.749, 5.022], [0.407, 10.81, 6.807], [2.935, 5.03, 10.544], [9.405, 0.897, 12.591], [6.077, 8.913, 1.464], [3.431, 11.576, 5.739], [10.793, 5.256, 4.614], [9.344, 8.161, 7.567], [6.822, 13.136, 10.609], [13.002, 8.658, 3.984], [7.594, 6.469, 4.826], [6.393, 12.172, 3.963], [3.078, 0.533, 1.963], [1.194, 9.392, 12.09], [10.878, 3.133, 1.543], [2.18, 8.175, 1.921], [7.891, 7.476, 12.053], [1.099, 3.546, 7.018], [10.698, 5.414, 12.269], [4.515, 2.37, 12.666], [3.435, 3.276, 4.363], [6.711, 3.265, 10.149], [4.952, 8.601, 4.369], [12.633, 6.182, 1.833], [12.752, 0.986, 8.293], [6.852, 12.141, 0.578], [9.035, 1.468, 8.064], [1.412, 11.35, 2.91], [7.639, 3.921, 13.274], [5.948, 13.401, 7.378], [5.023, 5.63, 2.668], [11.784, 8.234, 10.104], [13.017, 3.92, 10.033], [6.098, 6.473, 8.234], [0.167, 3.607, 3.411], [9.051, 10.833, 11.949], [0.592, 6.276, 12.641], [11.965, 11.861, 4.637], [5.385, 9.923, 11.585], [4.257, 6.899, 13.127], [1.953, 6.177, 4.769], [12.511, 11.643, 11.049], [13.148, 6.955, 7.139], [1.805, 13.082, 12.615], [12.915, 0.438, 2.015], [6.062, 3.233, 6.522], [10.121, 12.168, 1.577], [9.463, 11.738, 7.468], [2.38, 11.444, 9.459]]}}, "structure_relaxed_by_dft": {"cubic_cell_side_angstrom": 13.644, "positions_angstrom": {"Ge": [[12.425, 3.224, 7.592], [7.934, 6.513, 7.026], [12.63, 9.54, 11.76], [12.107, 2.173, 3.165], [1.133, 11.535, 11.33], [0.804, 5.717, 10.458], [5.298, 6.383, 4.951], [8.773, 5.833, 13.359], [0.21, 1.678, 10.133], [12.796, 10.728, 2.648], [4.536, 0.999, 3.908], [9.853, 11.895, 3.927], [1.372, 2.667, 5.015], [10.792, 5.214, 2.459], [0.056, 7.746, 9.135], [2.825, 2.978, 11.402], [8.126, 13.47, 6.857], [1.43, 9.721, 8.418], [3.169, 2.671, 0.859], [7.568, 3.165, 8.144], [1.711, 6.0, 7.132], [9.253, 13.086, 10.728], [8.742, 3.17, 11.426], [5.627, 11.687, 5.978], [1.535, 8.261, 4.106], [8.555, 9.927, 6.443], [8.052, 2.024, 2.838], [3.158, 9.405, 5.51], [1.186, 13.496, 3.069], [12.177, 6.686, 13.371], [4.661, 5.027, 7.126], [6.036, 8.259, 13.006], [8.158, 13.637, 4.412], [8.497, 0.218, 0.937], [12.174, 9.671, 6.064], [13.503, 0.841, 12.576], [2.752, 4.703, 2.58], [9.315, 3.587, 5.084], [4.346, 7.601, 1.76], [8.722, 10.459, 0.704], [6.933, 11.53, 11.988]], "S": [[1.161, 0.474, 5.217], [6.419, 9.871, 7.013], [5.827, 2.073, 2.316], [3.197, 8.527, 7.569], [9.075, 9.773, 4.241], [9.215, 4.691, 7.593], [2.445, 1.707, 9.653], [9.058, 6.483, 1.817], [11.554, 8.868, 13.589], [1.211, 2.835, 13.05], [11.001, 1.741, 5.025], [0.438, 10.801, 6.755], [2.956, 5.087, 10.555], [9.429, 0.939, 12.646], [6.144, 8.916, 1.508], [3.43, 11.599, 5.735], [10.85, 5.298, 4.645], [9.356, 8.168, 7.573], [6.863, 13.168, 10.607], [12.986, 8.639, 3.975], [7.591, 6.481, 4.838], [6.434, 12.176, 3.953], [3.095, 0.492, 1.993], [1.184, 9.442, 12.126], [10.891, 3.135, 1.549], [2.18, 8.161, 1.937], [7.93, 7.505, 12.104], [1.145, 3.51, 7.029], [10.717, 5.394, 12.306], [4.536, 2.425, 12.697], [3.435, 3.258, 4.354], [6.745, 3.276, 10.176], [4.917, 8.595, 4.359], [12.69, 6.154, 1.815], [12.707, 1.023, 8.355], [6.843, 12.187, 0.546], [9.054, 1.429, 8.096], [1.415, 11.337, 2.883], [7.633, 3.963, 13.337], [5.96, 13.364, 7.381], [5.046, 5.633, 2.698], [11.789, 8.243, 10.153], [13.025, 3.985, 10.005], [6.119, 6.457, 8.267], [0.168, 3.595, 3.404], [9.098, 10.874, 11.966], [0.587, 6.303, 12.622], [11.975, 11.862, 4.658], [5.421, 9.94, 11.635], [4.28, 6.922, 13.217], [1.938, 6.185, 4.797], [12.51, 11.657, 11.059], [13.125, 7.007, 7.132], [1.806, 13.135, 12.636], [12.94, 0.415, 2.016], [6.064, 3.188, 6.543], [10.14, 12.179, 1.582], [9.518, 11.723, 7.404], [2.362, 11.476, 9.478]]}}, "run_times": ["melt and quench on a learned NEP in LAMMPS, and an anneal on PET-MAD-S 1.6, 6 runs (100 atoms): 898 to 923 s each on 4 vCPUs (AMD EPYC).", "r²SCAN+rVV10 relaxation in VASP, 6 runs (100 atoms): 330 to 1,461 s each on 16 vCPUs (AMD EPYC, Intel Xeon).", "r²SCAN response to a field in VASP, 4 runs (100 atoms): 911 to 4,341 s each on 16 vCPUs (AMD EPYC, Intel Xeon).", "r²SCAN+rVV10 force constants in VASP, 4 runs (100 atoms): 446 to 691 s each on 16 vCPUs (AMD EPYC, Intel Xeon).", "r²SCAN+rVV10 elastic constants in VASP, 6 runs (100 atoms): 652 to 1,124 s each on 16 vCPUs (AMD EPYC, Intel Xeon).", "HSE06 levels in VASP, 4 runs (100 atoms): 106 to 166 s each on 16 vCPUs (AMD EPYC, Intel Xeon).", "r²SCAN optical spectrum in VASP, 4 runs (100 atoms): 377 to 471 s each on 16 vCPUs (Intel Xeon)."]}